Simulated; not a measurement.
{"formula": "HfTi4Ir", "space_group": "C2/m", "property": "altermagnetism and spin splitting", "method": {"name": "r²SCAN", "program": "dft", "known_error": "Its classing of a given order agreed with a second analysis for all 137 antiferromagnets in our tests, so it is as sure as the calculated order and structure."}, "notes": ["In the calculated order, spins are opposed in all of the Ti1–Ti1 pairs at 2.69 Å and in none of the Ti1–Ti2 pairs at 2.71 Å. An element's sites are numbered as they come in the structure. The real crystal's pattern can be another.", "The values leave out spin–orbit coupling."], "caution": "The crystal's structure or ground state is in some doubt; see the notes after the results.", "values": {"is_altermagnet": false, "largest_spin_moment_within_a_sphere_μB": 0.29}, "structure": {"cell": {"a": 9.764, "b": 4.545, "c": 5.52, "beta": 123.05}, "sites": [["Hf", "2a", 0, 0, 0], ["Ti", "4i", 0.3008, 0, 0.6547], ["Ti", "4i", 0.3437, 0, 0.1826], ["Ir", "2c", 0, 0, 0.5]], "relaxed_in": "r²SCAN", "starting_structure": "a calculated one from the Alexandria database"}, "ground_state": {"method": "r²SCAN", "program": "dft", "energy_above_hull_meV_per_atom": 19, "magnetic_order": "antiferromagnetic", "kind_of_order_is_decided_in_this_method": false}, "notes_on_the_results": {"notes": ["It isn't an altermagnet, since an inversion takes one spin's atoms to the other's, which makes the two spins' bands the same at every k-point. None of the orders that were searched is one.", "The remaining notes are on the crystal's structure and ground state.", "The magnetic order is undecided, since the lowest states are too close to rank with confidence. DFT often gives a metal weak moments that the real one lacks, so this one's may not be real."]}}